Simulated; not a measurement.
{"material": "amorphous Ga₀.₆Al₀.₄O₁.₅ on 3C-SiC", "family": "amorphous insulators on silicon, germanium and other cubic channels", "design": {"channel": "3C-SiC", "host": "Ga", "guest": "Al", "share": 0.4, "nitrogen": 0}, "what": "one periodic stack of amorphous Ga₀.₆Al₀.₄O₁.₅ and 3C-SiC(001), with two interfaces", "formula": "Al16Ga24C60O80Si70", "method": "A stack is periodic, with two abrupt interfaces on 3C-SiC(001), and has no native oxide, interlayer, hydrogen or fixed charge. Both of the channel's faces end in Si. The insulator has just enough extra anions to take the electrons of the faces' cut bonds. The insulator was melted and quenched between the faces by the learned potential PET-MAD, with every mass set to 25 u, under restraints that keep the channel whole, its back bonds free of anions, the anions apart and the film unpolarised. Then r²SCAN relaxed it for up to about eight steps at one k-point, with the channel's inner planes held, and lined up the two sides by the potentials at their atoms. The insulator's edges are medians over 6 cells of the glass alone, which PET-MAD quenched and r²SCAN relaxed. They are from PBE0 with 1/ε∞ of exact exchange, in one snapshot of PET-MAD's zero-point and 300 K vibrations. The channel's edges are HSE06's at r²SCAN's lattice, with the valence edge raised as spin–orbit coupling raises r²SCAN's. The code is our DFT code, but for the channel's lattice and spin–orbit shift and the glass's ε∞, which are VASP's.", "check_against_measurements": {"summary": "This method failed its check, against internal photoemission from one group on 12 channels and photoemission from seven groups on silicon. Between channels, a change in the insulator's conduction edge over the channel's valence edge was 0.68 eV off (root mean square), where 0.5 was allowed and predicting no change gives 0.70. A change of insulator was 0.69 eV off for electrons, against 0.64, and 0.87 for holes, against 0.92. Without silica, both were about twice as far off as predicting no change. Against internal photoemission, the conduction edges of insulators other than silica lay 0.5 eV too low on silicon, on average, and 0.5 eV too high on germanium. Barriers for holes were 0.7 eV too high on average, and Al₂O₃'s and HfO₂'s on silicon 0.9 to 2.3 eV too high. Nine of the alloy channels weren't compared, SiGe among them. The channel's gap, which the barrier for electrons subtracts, is unchecked, as are the density, the permittivity and the bonds.", "properties": {}}, "caveats": ["The potential feels no long-range field, and it sets where the ions near the interface end up, and so the interface's dipole. Melting eight pairs again in r²SCAN moved their mean barriers by up to 0.7 eV, and the standard errors leave that out.", "A stack has a gap if r²SCAN gives it over 0.3 eV at its one k-point. The others are averaged in, and the mean is unsound if they are the majority.", "By our own rule, a cell is partly crystallised if its cations' strongest Bragg peak is over half a perfect crystal's. Glassy ones have 0.15 to 0.4 of it, and some lie between.", "The hybrid's gaps of these glasses can miss those of real films by about 2 eV either way. Silica's is 9.9 eV against a measured 8.9 (Afanas'ev and Stesmans, 2000)."], "this_stack": {"electron_barrier_ev": -0.229, "hole_barrier_ev": 3.392, "r2scan_gap_at_one_k_point_ev": 1.323}, "mean_of_all_stacks": {"electron_barrier_ev": 0.498, "hole_barrier_ev": 2.665, "percent_with_a_gap": 100.0}, "partly_crystallised": false, "strongest_bragg_peak_of_the_cations": 0.288, "mean_atom_of_the_channel_faces": {"bonds_to_insulator_anions": 2.05, "bonds_to_insulator_cations": 0.0, "bonds_along_the_face": 0.0, "share_with_under_four_bonds": 0.0}, "largest_force_left_ev_angstrom": 0.293, "quench_ps": 14.4, "structure_from_learned_potential": {"lattice_angstrom": [[8.708, 4.354, 0.0], [-4.354, 8.708, 0.0], [0.0, 0.0, 32.043]], "sites_fractional": [["Si", 0.9884, 0.9944, 0.4037], ["Si", 0.2661, 0.1035, 0.4141], ["Si", 0.191, 0.3968, 0.4025], ["Si", 0.488, 0.51, 0.4172], ["Si", 0.4242, 0.8207, 0.4156], ["Si", 0.7107, 0.9041, 0.4034], ["Si", 0.6296, 0.2083, 0.4055], ["Si", 0.9105, 0.3037, 0.4033], ["Si", 0.7874, 0.5949, 0.4035], ["Si", 0.0708, 0.6817, 0.4088], ["C", 0.2443, 0.2438, 0.3732], ["C", 0.3508, 0.9581, 0.38], ["C", 0.4438, 0.6579, 0.3797], ["C", 0.5482, 0.3541, 0.3768], ["C", 0.6562, 0.0539, 0.3715], ["C", 0.7481, 0.7496, 0.3712], ["C", 0.8491, 0.4492, 0.3709], ["C", 0.9497, 0.1487, 0.3712], ["C", 0.0468, 0.8412, 0.3743], ["C", 0.141, 0.5489, 0.3719], ["Si", 0.0998, 0.1978, 0.3383], ["Si", 0.2017, 0.898, 0.3421], ["Si", 0.2982, 0.6034, 0.3418], ["Si", 0.4004, 0.2985, 0.3416], ["Si", 0.4985, 0.0039, 0.3412], ["Si", 0.5939, 0.7002, 0.3406], ["Si", 0.6951, 0.4001, 0.3397], ["Si", 0.8014, 0.1011, 0.3376], ["Si", 0.8991, 0.7975, 0.3385], ["Si", 0.9971, 0.4996, 0.3377], ["C", 0.15, 0.05, 0.3057], ["C", 0.45, 0.15, 0.3057], ["C", 0.35, 0.45, 0.3057], ["C", 0.65, 0.55, 0.3057], ["C", 0.55, 0.85, 0.3057], ["C", 0.85, 0.95, 0.3057], ["C", 0.75, 0.25, 0.3057], ["C", 0.05, 0.35, 0.3057], ["C", 0.95, 0.65, 0.3057], ["C", 0.25, 0.75, 0.3057], ["Si", 0.0, 0.0, 0.2718], ["Si", 0.3, 0.1, 0.2718], ["Si", 0.2, 0.4, 0.2718], ["Si", 0.5, 0.5, 0.2718], ["Si", 0.4, 0.8, 0.2718], ["Si", 0.7, 0.9, 0.2718], ["Si", 0.6, 0.2, 0.2718], ["Si", 0.9, 0.3, 0.2718], ["Si", 0.8, 0.6, 0.2718], ["Si", 0.1, 0.7, 0.2718], ["C", 0.25, 0.25, 0.2378], ["C", 0.35, 0.95, 0.2378], ["C", 0.45, 0.65, 0.2378], ["C", 0.55, 0.35, 0.2378], ["C", 0.65, 0.05, 0.2378], ["C", 0.75, 0.75, 0.2378], ["C", 0.85, 0.45, 0.2378], ["C", 0.95, 0.15, 0.2378], ["C", 0.05, 0.85, 0.2378], ["C", 0.15, 0.55, 0.2378], ["Si", 0.1, 0.2, 0.2038], ["Si", 0.2, 0.9, 0.2038], ["Si", 0.3, 0.6, 0.2038], ["Si", 0.4, 0.3, 0.2038], ["Si", 0.5, 1.0, 0.2038], ["Si", 0.6, 0.7, 0.2038], ["Si", 0.7, 0.4, 0.2038], ["Si", 0.8, 0.1, 0.2038], ["Si", 0.9, 0.8, 0.2038], ["Si", 1.0, 0.5, 0.2038], ["C", 0.15, 0.05, 0.1699], ["C", 0.45, 0.15, 0.1699], ["C", 0.35, 0.45, 0.1699], ["C", 0.65, 0.55, 0.1699], ["C", 0.55, 0.85, 0.1699], ["C", 0.85, 0.95, 0.1699], ["C", 0.75, 0.25, 0.1699], ["C", 0.05, 0.35, 0.1699], ["C", 0.95, 0.65, 0.1699], ["C", 0.25, 0.75, 0.1699], ["Si", 0.0, 0.0, 0.1359], ["Si", 0.3, 0.1, 0.1359], ["Si", 0.2, 0.4, 0.1359], ["Si", 0.5, 0.5, 0.1359], ["Si", 0.4, 0.8, 0.1359], ["Si", 0.7, 0.9, 0.1359], ["Si", 0.6, 0.2, 0.1359], ["Si", 0.9, 0.3, 0.1359], ["Si", 0.8, 0.6, 0.1359], ["Si", 0.1, 0.7, 0.1359], ["C", 0.25, 0.25, 0.1019], ["C", 0.35, 0.95, 0.1019], ["C", 0.45, 0.65, 0.1019], ["C", 0.55, 0.35, 0.1019], ["C", 0.65, 0.05, 0.1019], ["C", 0.75, 0.75, 0.1019], ["C", 0.85, 0.45, 0.1019], ["C", 0.95, 0.15, 0.1019], ["C", 0.05, 0.85, 0.1019], ["C", 0.15, 0.55, 0.1019], ["Si", 0.0986, 0.2062, 0.0692], ["Si", 0.1981, 0.8996, 0.0672], ["Si", 0.3, 0.6, 0.0636], ["Si", 0.4022, 0.3003, 0.0678], ["Si", 0.5009, 0.9946, 0.069], ["Si", 0.5965, 0.6952, 0.066], ["Si", 0.6997, 0.3991, 0.0676], ["Si", 0.8, 0.1001, 0.0692], ["Si", 0.8996, 0.8017, 0.0679], ["Si", 0.0026, 0.5055, 0.0664], ["C", 0.146, 0.0566, 0.0375], ["C", 0.4535, 0.1448, 0.0373], ["C", 0.3557, 0.4456, 0.0295], ["C", 0.648, 0.5437, 0.0309], ["C", 0.5461, 0.8466, 0.0327], ["C", 0.8474, 0.953, 0.0352], ["C", 0.7529, 0.2474, 0.0353], ["C", 0.0531, 0.3548, 0.033], ["C", 0.95, 0.6573, 0.032], ["C", 0.2449, 0.7527, 0.0275], ["Si", 0.9938, 0.0241, 0.0037], ["Si", 0.2988, 0.1024, 0.0062], ["Si", 0.2083, 0.3783, 0.9966], ["Si", 0.5154, 0.4616, 0.9926], ["Si", 0.3934, 0.8264, 0.9947], ["Si", 0.7014, 0.8931, 0.0012], ["Si", 0.6067, 0.1771, 0.0037], ["Si", 0.8984, 0.3077, 0.0014], ["Si", 0.8005, 0.6004, 0.9996], ["Si", 0.0769, 0.7375, 0.9925], ["O", 0.7917, 0.1667, 0.5243], ["O", 0.9208, 0.643, 0.4301], ["O", 0.2582, 0.605, 0.8863], ["O", 0.888, 0.4431, 0.6344], ["O", 0.6921, 0.4769, 0.8123], ["O", 0.6124, 0.024, 0.6067], ["Al", 0.2244, 0.0792, 0.5613], ["O", 0.94, 0.0832, 0.7528], ["O", 0.7852, 0.3248, 0.7422], ["O", 0.5122, 0.5195, 0.946], ["Al", 0.6364, 0.6499, 0.8232], ["O", 0.6125, 0.752, 0.7762], ["Ga", 0.7912, 0.1515, 0.7168], ["O", 0.9448, 0.172, 0.6776], ["O", 0.2162, 0.2361, 0.6779], ["Al", 0.3954, 0.5939, 0.7101], ["Al", 0.2105, 0.805, 0.5806], ["O", 0.5414, 0.3445, 0.5183], ["Al", 0.3242, 0.5932, 0.8353], ["Ga", 0.7145, 0.7362, 0.5467], ["Ga", 0.3115, 0.8881, 0.6726], ["O", 0.7359, 0.5561, 0.5298], ["O", 0.6455, 0.0485, 0.7428], ["O", 0.0389, 0.6427, 0.6917], ["O", 0.3739, 0.5093, 0.6622], ["O", 0.654, 0.0377, 0.9772], ["O", 0.6553, 0.5455, 0.4307], ["O", 0.1058, 0.166, 0.5279], ["O", 0.0685, 0.8079, 0.752], ["Ga", 0.0445, 0.545, 0.6432], ["O", 0.4584, 0.2743, 0.7535], ["O", 0.9466, 0.1636, 0.9772], ["O", 0.3123, 0.166, 0.4587], ["O", 0.5479, 0.7033, 0.6756], ["O", 0.909, 0.8968, 0.6534], ["O", 0.1748, 0.4412, 0.6126], ["Ga", 0.7291, 0.9013, 0.7682], ["Al", 0.2953, 0.3598, 0.7689], ["Al", 0.8007, 0.4861, 0.5813], ["O", 0.1865, 0.4555, 0.9541], ["O", 0.1357, 0.9817, 0.6006], ["O", 0.8313, 0.8803, 0.5583], ["Al", 0.8193, 0.2711, 0.6356], ["O", 0.2188, 0.6718, 0.5405], ["Ga", 0.4462, 0.8964, 0.5095], ["O", 0.1366, 0.2678, 0.7599], ["O", 0.5763, 0.0268, 0.5199], ["O", 0.775, 0.2604, 0.4304], ["Ga", 0.5476, 0.5416, 0.5192], ["Ga", 0.1108, 0.6156, 0.7547], ["O", 0.5822, 0.8573, 0.4318], ["Al", 0.9798, 0.8173, 0.7023], ["Ga", 0.4254, 0.6368, 0.913], ["Ga", 0.1098, 0.1424, 0.7155], ["O", 0.0364, 0.9602, 0.8446], ["O", 0.687, 0.2033, 0.6697], ["Al", 0.1099, 0.5463, 0.9146], ["Al", 0.2733, 0.6186, 0.4868], ["O", 0.1195, 0.0385, 0.431], ["O", 0.5613, 0.307, 0.9765], ["Al", 0.2462, 0.8445, 0.7641], ["Ga", 0.9469, 0.2364, 0.5482], ["O", 0.2555, 0.2297, 0.9778], ["Al", 0.5446, 0.1222, 0.6455], ["Ga", 0.8894, 0.79, 0.6081], ["Ga", 0.9027, 0.8376, 0.8482], ["Ga", 0.6186, 0.3863, 0.7654], ["Ga", 0.8799, 0.4858, 0.8367], ["O", 0.4915, 0.6536, 0.8549], ["O", 0.4761, 0.5223, 0.5784], ["O", 0.3364, 0.43, 0.8156], ["O", 0.3263, 0.7671, 0.7179], ["O", 0.3397, 0.9751, 0.9779], ["O", 0.0507, 0.3495, 0.4295], ["O", 0.5564, 0.5347, 0.7344], ["O", 0.3565, 0.8307, 0.463], ["O", 0.7002, 0.3356, 0.5931], ["O", 0.9146, 0.1527, 0.6013], ["Al", 0.648, 0.6899, 0.7214], ["O", 0.4402, 0.0282, 0.6815], ["O", 0.2583, 0.5054, 0.7365], ["O", 0.2988, 0.9253, 0.5452], ["O", 0.4408, 0.26, 0.6275], ["O", 0.8484, 0.951, 0.4298], ["O", 0.7514, 0.7492, 0.9762], ["O", 0.994, 0.4929, 0.8782], ["O", 0.3413, 0.2171, 0.5547], ["O", 0.3301, 0.436, 0.4272], ["O", 0.1295, 0.9648, 0.6851], ["O", 0.3049, 0.0126, 0.7615], ["Ga", 0.5047, 0.3254, 0.5763], ["O", 0.1649, 0.6757, 0.4488], ["Ga", 0.9369, 0.0873, 0.8139], ["Ga", 0.9581, 0.3322, 0.7701], ["O", 0.756, 0.6589, 0.6014], ["O", 0.2508, 0.7039, 0.7981], ["O", 0.0543, 0.6958, 0.6022], ["O", 0.8027, 0.7915, 0.7236], ["O", 0.9596, 0.4268, 0.5543], ["Ga", 0.1374, 0.5044, 0.5576], ["Al", 0.2968, 0.3524, 0.647], ["Al", 0.0148, 0.0449, 0.6393], ["O", 0.051, 0.6738, 0.9472], ["O", 0.8503, 0.452, 0.9762], ["O", 0.0414, 0.8954, 0.9761], ["O", 0.9764, 0.5172, 0.7823], ["O", 0.785, 0.9614, 0.8188], ["O", 0.4484, 0.5767, 0.4717], ["Ga", 0.4564, 0.0875, 0.738], ["O", 0.4349, 0.7718, 0.9498], ["O", 0.5372, 0.7469, 0.5329], ["Ga", 0.4643, 0.6334, 0.6262], ["O", 0.2192, 0.4465, 0.5077], ["Ga", 0.7151, 0.0367, 0.5613], ["Ga", 0.6265, 0.194, 0.4946], ["Ga", 0.2608, 0.2661, 0.5024], ["O", 0.5545, 0.1494, 0.4454], ["O", 0.8047, 0.6845, 0.8442], ["O", 0.3306, 0.7803, 0.6237], ["O", 0.9082, 0.271, 0.8222]]}, "structure_after_r2scan": {"lattice_angstrom": [[8.708, 4.354, 0.0], [-4.354, 8.708, 0.0], [0.0, 0.0, 32.043]], "sites_fractional": [["Si", 0.9917, 0.9943, 0.4041], ["Si", 0.2673, 0.1042, 0.4131], ["Si", 0.1899, 0.3957, 0.4022], ["Si", 0.4861, 0.5052, 0.4166], ["Si", 0.4248, 0.816, 0.4144], ["Si", 0.7142, 0.9054, 0.4035], ["Si", 0.6254, 0.2053, 0.4067], ["Si", 0.9126, 0.3024, 0.4036], ["Si", 0.7978, 0.5961, 0.4041], ["Si", 0.08, 0.6824, 0.4098], ["C", 0.2437, 0.2435, 0.3728], ["C", 0.3514, 0.9566, 0.3804], ["C", 0.4479, 0.656, 0.3798], ["C", 0.5495, 0.3532, 0.3779], ["C", 0.6563, 0.0542, 0.3722], ["C", 0.7496, 0.7491, 0.3723], ["C", 0.8505, 0.4484, 0.3716], ["C", 0.95, 0.1482, 0.3716], ["C", 0.0493, 0.8411, 0.3749], ["C", 0.1429, 0.5492, 0.3722], ["Si", 0.0994, 0.1977, 0.3381], ["Si", 0.2016, 0.8982, 0.3419], ["Si", 0.299, 0.6025, 0.3414], ["Si", 0.3997, 0.2982, 0.3414], ["Si", 0.4992, 0.0031, 0.341], ["Si", 0.5964, 0.7, 0.3405], ["Si", 0.6968, 0.3998, 0.3399], ["Si", 0.8016, 0.1014, 0.3377], ["Si", 0.9012, 0.7975, 0.3388], ["Si", 0.9985, 0.5, 0.3378], ["C", 0.15, 0.05, 0.3057], ["C", 0.45, 0.15, 0.3057], ["C", 0.35, 0.45, 0.3057], ["C", 0.65, 0.55, 0.3057], ["C", 0.55, 0.85, 0.3057], ["C", 0.85, 0.95, 0.3057], ["C", 0.75, 0.25, 0.3057], ["C", 0.05, 0.35, 0.3057], ["C", 0.95, 0.65, 0.3057], ["C", 0.25, 0.75, 0.3057], ["Si", 0.0, 0.0, 0.2718], ["Si", 0.3, 0.1, 0.2718], ["Si", 0.2, 0.4, 0.2718], ["Si", 0.5, 0.5, 0.2718], ["Si", 0.4, 0.8, 0.2718], ["Si", 0.7, 0.9, 0.2718], ["Si", 0.6, 0.2, 0.2718], ["Si", 0.9, 0.3, 0.2718], ["Si", 0.8, 0.6, 0.2718], ["Si", 0.1, 0.7, 0.2718], ["C", 0.25, 0.25, 0.2378], ["C", 0.35, 0.95, 0.2378], ["C", 0.45, 0.65, 0.2378], ["C", 0.55, 0.35, 0.2378], ["C", 0.65, 0.05, 0.2378], ["C", 0.75, 0.75, 0.2378], ["C", 0.85, 0.45, 0.2378], ["C", 0.95, 0.15, 0.2378], ["C", 0.05, 0.85, 0.2378], ["C", 0.15, 0.55, 0.2378], ["Si", 0.1, 0.2, 0.2038], ["Si", 0.2, 0.9, 0.2038], ["Si", 0.3, 0.6, 0.2038], ["Si", 0.4, 0.3, 0.2038], ["Si", 0.5, 1.0, 0.2038], ["Si", 0.6, 0.7, 0.2038], ["Si", 0.7, 0.4, 0.2038], ["Si", 0.8, 0.1, 0.2038], ["Si", 0.9, 0.8, 0.2038], ["Si", 1.0, 0.5, 0.2038], ["C", 0.15, 0.05, 0.1699], ["C", 0.45, 0.15, 0.1699], ["C", 0.35, 0.45, 0.1699], ["C", 0.65, 0.55, 0.1699], ["C", 0.55, 0.85, 0.1699], ["C", 0.85, 0.95, 0.1699], ["C", 0.75, 0.25, 0.1699], ["C", 0.05, 0.35, 0.1699], ["C", 0.95, 0.65, 0.1699], ["C", 0.25, 0.75, 0.1699], ["Si", 0.0, 0.0, 0.1359], ["Si", 0.3, 0.1, 0.1359], ["Si", 0.2, 0.4, 0.1359], ["Si", 0.5, 0.5, 0.1359], ["Si", 0.4, 0.8, 0.1359], ["Si", 0.7, 0.9, 0.1359], ["Si", 0.6, 0.2, 0.1359], ["Si", 0.9, 0.3, 0.1359], ["Si", 0.8, 0.6, 0.1359], ["Si", 0.1, 0.7, 0.1359], ["C", 0.25, 0.25, 0.1019], ["C", 0.35, 0.95, 0.1019], ["C", 0.45, 0.65, 0.1019], ["C", 0.55, 0.35, 0.1019], ["C", 0.65, 0.05, 0.1019], ["C", 0.75, 0.75, 0.1019], ["C", 0.85, 0.45, 0.1019], ["C", 0.95, 0.15, 0.1019], ["C", 0.05, 0.85, 0.1019], ["C", 0.15, 0.55, 0.1019], ["Si", 0.0991, 0.2061, 0.069], ["Si", 0.1982, 0.8996, 0.0671], ["Si", 0.3006, 0.6002, 0.0638], ["Si", 0.4026, 0.3003, 0.0679], ["Si", 0.5005, 0.9951, 0.0689], ["Si", 0.5968, 0.6957, 0.0662], ["Si", 0.6999, 0.3991, 0.0678], ["Si", 0.8, 0.1003, 0.0692], ["Si", 0.9, 0.8017, 0.0678], ["Si", 0.003, 0.5055, 0.0663], ["C", 0.1461, 0.0564, 0.0375], ["C", 0.453, 0.1451, 0.0373], ["C", 0.3578, 0.4463, 0.03], ["C", 0.6491, 0.5443, 0.0316], ["C", 0.546, 0.8467, 0.0328], ["C", 0.8475, 0.9533, 0.0354], ["C", 0.7528, 0.2477, 0.0354], ["C", 0.0547, 0.3556, 0.0327], ["C", 0.9513, 0.6574, 0.0318], ["C", 0.2456, 0.7527, 0.0276], ["Si", 0.9937, 0.0234, 0.0041], ["Si", 0.2984, 0.1027, 0.0064], ["Si", 0.2122, 0.3806, 0.9971], ["Si", 0.5182, 0.4635, 0.9938], ["Si", 0.3938, 0.8262, 0.9952], ["Si", 0.7012, 0.894, 0.002], ["Si", 0.6062, 0.1782, 0.004], ["Si", 0.899, 0.3074, 0.002], ["Si", 0.8006, 0.6008, 0.0003], ["Si", 0.0797, 0.7374, 0.9928], ["O", 0.8562, 0.1625, 0.5234], ["O", 0.9295, 0.6443, 0.4308], ["O", 0.2773, 0.6095, 0.8846], ["O", 0.9248, 0.4303, 0.6367], ["O", 0.7287, 0.4861, 0.8111], ["O", 0.6742, 0.0205, 0.6018], ["Al", 0.2956, 0.087, 0.5552], ["O", 0.9314, 0.0476, 0.7636], ["O", 0.8327, 0.322, 0.7412], ["O", 0.5274, 0.5259, 0.9474], ["Al", 0.6653, 0.6571, 0.8239], ["O", 0.6558, 0.7654, 0.7778], ["Ga", 0.8443, 0.1429, 0.7178], ["O", 0.019, 0.1403, 0.6859], ["O", 0.3219, 0.2563, 0.6915], ["Al", 0.4419, 0.5963, 0.7092], ["Al", 0.3014, 0.8255, 0.5747], ["O", 0.6174, 0.3524, 0.5128], ["Al", 0.3483, 0.5996, 0.8339], ["Ga", 0.7585, 0.7257, 0.5464], ["Ga", 0.3855, 0.8866, 0.6683], ["O", 0.7992, 0.5533, 0.527], ["O", 0.6776, 0.0561, 0.7422], ["O", 0.0654, 0.6175, 0.6943], ["O", 0.4359, 0.51, 0.6618], ["O", 0.654, 0.0383, 0.9777], ["O", 0.672, 0.5428, 0.4347], ["O", 0.1641, 0.1719, 0.5278], ["O", 0.117, 0.8136, 0.7432], ["Ga", 0.086, 0.5183, 0.6462], ["O", 0.5046, 0.2834, 0.756], ["O", 0.9459, 0.163, 0.9777], ["O", 0.3203, 0.1685, 0.4564], ["O", 0.5996, 0.711, 0.6757], ["O", 0.9848, 0.8758, 0.6512], ["O", 0.2248, 0.4206, 0.6169], ["Ga", 0.7726, 0.9234, 0.7721], ["Al", 0.3319, 0.3624, 0.7648], ["Al", 0.8469, 0.4796, 0.5792], ["O", 0.2052, 0.4633, 0.9548], ["O", 0.2019, 0.9781, 0.5928], ["O", 0.8843, 0.8646, 0.5577], ["Al", 0.8632, 0.2633, 0.6311], ["O", 0.2645, 0.6878, 0.5412], ["Ga", 0.5149, 0.8938, 0.4974], ["O", 0.1701, 0.264, 0.7586], ["O", 0.6517, 0.0156, 0.5117], ["O", 0.7786, 0.2584, 0.4326], ["Ga", 0.6317, 0.5391, 0.4966], ["Ga", 0.1535, 0.6192, 0.7548], ["O", 0.5834, 0.8631, 0.4329], ["Al", 0.0032, 0.7892, 0.7011], ["Ga", 0.442, 0.6386, 0.9131], ["Ga", 0.1959, 0.1351, 0.7134], ["O", 0.0405, 0.9701, 0.8535], ["O", 0.7508, 0.1879, 0.6675], ["Al", 0.1308, 0.552, 0.9148], ["Al", 0.3009, 0.6343, 0.4866], ["O", 0.1224, 0.0385, 0.4316], ["O", 0.56, 0.3083, 0.977], ["Al", 0.2889, 0.852, 0.7579], ["Ga", 0.0065, 0.2329, 0.5498], ["O", 0.2539, 0.2305, 0.9783], ["Al", 0.6055, 0.1206, 0.6401], ["Ga", 0.9458, 0.7709, 0.6057], ["Ga", 0.9052, 0.85, 0.8572], ["Ga", 0.6666, 0.3904, 0.764], ["Ga", 0.9098, 0.4911, 0.8368], ["O", 0.5159, 0.6534, 0.8542], ["O", 0.5386, 0.5281, 0.5793], ["O", 0.3482, 0.4394, 0.8123], ["O", 0.3808, 0.7719, 0.7155], ["O", 0.3403, 0.9749, 0.9784], ["O", 0.0511, 0.3492, 0.4297], ["O", 0.5997, 0.5437, 0.7357], ["O", 0.3737, 0.8129, 0.4645], ["O", 0.7512, 0.3253, 0.5896], ["O", 0.9817, 0.1495, 0.6046], ["Al", 0.6858, 0.7029, 0.724], ["O", 0.5075, 0.0291, 0.677], ["O", 0.2995, 0.513, 0.7339], ["O", 0.3883, 0.9402, 0.5406], ["O", 0.4975, 0.2569, 0.6225], ["O", 0.8508, 0.9522, 0.4303], ["O", 0.7511, 0.7501, 0.9769], ["O", 0.0162, 0.4872, 0.8797], ["O", 0.405, 0.2315, 0.547], ["O", 0.3286, 0.4333, 0.4271], ["O", 0.2226, 0.9863, 0.6737], ["O", 0.335, 0.0271, 0.7515], ["Ga", 0.5576, 0.3393, 0.57], ["O", 0.1756, 0.674, 0.4498], ["Ga", 0.9404, 0.0948, 0.8222], ["Ga", 0.0015, 0.3382, 0.7707], ["O", 0.7972, 0.6509, 0.6011], ["O", 0.2856, 0.7175, 0.7953], ["O", 0.0931, 0.6528, 0.6029], ["O", 0.8396, 0.7958, 0.7239], ["O", 0.0103, 0.4201, 0.558], ["Ga", 0.1801, 0.519, 0.5628], ["Al", 0.3652, 0.3515, 0.6476], ["Al", 0.0837, 0.031, 0.6383], ["O", 0.0619, 0.6755, 0.9467], ["O", 0.8503, 0.4518, 0.9772], ["O", 0.0397, 0.8944, 0.9765], ["O", 0.0189, 0.5233, 0.7837], ["O", 0.7843, 0.9704, 0.8289], ["O", 0.4648, 0.5608, 0.4687], ["Ga", 0.4982, 0.1074, 0.7313], ["O", 0.4336, 0.7726, 0.9498], ["O", 0.6033, 0.7357, 0.5172], ["Ga", 0.5322, 0.6301, 0.6264], ["O", 0.2507, 0.461, 0.5109], ["Ga", 0.7742, 0.0254, 0.5557], ["Ga", 0.6935, 0.1938, 0.4894], ["Ga", 0.3007, 0.2867, 0.4984], ["O", 0.5633, 0.1535, 0.4497], ["O", 0.8279, 0.6879, 0.8486], ["O", 0.4, 0.7808, 0.6198], ["O", 0.9375, 0.2809, 0.8219]]}, "definitions": "The barrier for holes is the channel's valence edge less the insulator's, and that for electrons is the insulator's conduction edge less the channel's. By our own rule, the glass's valence edge passes over one filled level for every 20 anions, which in oxides usually puts it 0.2 to 0.7 eV under the highest, and with nitrogen can put it further. Its conduction edge passes over up to as many empty levels that are spread over fewer than ten atoms.", "run_times": ["r²SCAN and HSE06 on the channel's crystal in our DFT code (8 atoms): 9 s on 16 vCPUs (AMD EPYC).", "melt, quench and vibrations of the glass with PET-MAD, 6 runs (125 atoms): 1,431 to 3,516 s each on 4 vCPUs (AMD EPYC, Intel Xeon).", "r²SCAN relaxation of the glass in our DFT code, 6 runs (125 atoms): 185 to 654 s each on 16 vCPUs (AMD EPYC, Intel Xeon).", "levels of the glass in our DFT code, once with HSE06 and twice with dielectric-dependent PBE0, 6 runs (125 atoms): 289 to 630 s each on 16 vCPUs (AMD EPYC, Intel Xeon).", "melt and quench of the insulator on the channel with PET-MAD, 10 runs (250 atoms): 720 to 1,575 s each on 16 vCPUs (AMD EPYC, Intel Xeon).", "r²SCAN relaxation of the stack in our DFT code, 10 runs (250 atoms): 101 to 225 s each on 16 vCPUs (AMD EPYC, Intel Xeon)."]}